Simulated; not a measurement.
{"formula": "CuAlGeS4", "space_group": "I-4", "property": "doping limits", "method": {"name": "r²SCAN supercells of the charged native defects, at one k-point, corrected for their size, and set against HSE06's band edges", "program": "VASP 6.6.1, with our DFT code for the band edges and the permittivity, and pydefect 0.10.1 for the correction", "known_error": "Where two crystals' limits differed by 0.75 eV or more, the one with the lower value had reached the higher measured carrier density in 26 of 26 p-type pairs, mostly against three oxides, and 36 of 47 n-type ones, and in wide gaps the limits can be too hopeful by 0.7 eV or more."}, "notes": ["The limits are from vacancies of Cu, Al, Ge and S; interstitial Cu, Al, Ge and S; the antisites S on Cu, S on Al, S on Ge, Cu on S, Al on S, Al on Cu, Ge on Cu, Ge on Al, Cu on Al, Cu on Ge, Al on Ge and Ge on S. Net charges are in brackets, with any spin. With its electrons paired, each is taken at its usual charges, or, if it has none, at growing charges of both signs, up to one that is too great for it, and beyond 4 only as far as its ions' full charges lead. Unpaired electrons are tried where one of those states has a level for them. A listed state needn't be the defect's stable one anywhere in the gap, and at a high charge may include carriers that the host traps beside it. The supercell has 56 atoms, and its images lie 10.7 Å apart. There, at one mean-value k-point, away from Γ, VASP relaxed 74 defect structures with PBEsol, and then, with r²SCAN, each defect's best at each charge that it held. A relaxation stops, often at its first step in the second functional, once it is predicted to gain under 4 meV more in the first or 8 meV in the second, and that gain is counted. One that runs out of steps may have up to 50 meV left. The size correction (after Kumagai and Oba) uses a static permittivity of 7.8 to 9.2 by axis.", "A limit is the Fermi level at which the first of these native defects costs nothing, and says nothing of whether a dopant dissolves or is shallow.", "Aligned by the mean electrostatic potential, HSE06's valence-band top lies 0.67 eV below r²SCAN's, and its conduction-band bottom 0.23 eV above r²SCAN's, whose gap is 2.08 eV with the supercell's settings. HSE06 can make a gap this wide too narrow, and both limits too hopeful. In our tests the limits were up to 0.7 eV too hopeful in main-group oxides and nitrides, and the gaps fell shortest in salts, while those of titanates and a tantalate were about right. The chemical potentials are bounded by the crystal's competing phases, calculated in our DFT code with r²SCAN at 0 K. Any lower form of its own formula is ignored.", "The remaining notes are on the crystal's structure and ground state.", "r²SCAN puts Cu's and Ag's filled d levels too high, so such a compound's gap is typically 0.6 to 1.1 eV too narrow, and can close."], "values": {"host_band_gap_eV": 2.97, "p_type_limit_above_valence_band_eV": 0.68, "n_type_limit_below_conduction_band_eV": 1.17, "growth_for_these_limits": "the best for each doping"}, "structure": {"cell": {"a": 5.338, "c": 10.031}, "sites": [["Cu", "2a", 0, 0, 0], ["Al", "2b", 0, 0, 0.5], ["Ge", "2c", 0, 0.5, 0.25], ["S", "8g", 0.2452, 0.2498, 0.3719]], "relaxed_in": "r²SCAN", "starting_structure": "a calculated one, made by putting other elements into a structure from the Materials Project or the Crystallography Open Database and relaxing it with the learned potential PET-OMat"}, "ground_state": {"method": "r²SCAN", "program": "our DFT code", "energy_above_hull_meV_per_atom": 0, "magnetic_order": "none"}, "notes_on_the_results": {"notes": ["p-type limit: 0.68 eV, counted from the valence-band top into the gap. With the Fermi level there, interstitial Cu (+) costs nothing. This is in the growth that favours p-type doping most, with chemical potentials, counted from the elements at 0 K, of −0.72 eV for Cu, −3.09 eV for Al, −1.13 eV for Ge and −0.04 eV for S, in equilibrium with solid GeS₂ from the Materials Project, solid CuAlS₂ from the Materials Project, solid CuAl₅S₈ from the Materials Project and solid Cu₃GeS₄ from Alexandria. The limit depends on how stable solid Cu₃GeS₄ really is, for which only a predicted structure was used.", "In that growth, with the Fermi level at the valence-band top, the formation energies, in the order in which the donors would pin it, are −0.68 eV for interstitial Cu (+), −0.62 eV for Ge on Al (+), −0.59 eV for Al on Cu (2+), −0.06 eV for interstitial Al (3+), 0.39 eV for Ge on Cu (3+), 1.23 eV for interstitial Ge (4+), 1.12 eV for interstitial Ge (3+, spin 1/2), 0.76 eV for Ge on Cu (2+, spin 1/2), 1.12 eV for interstitial Ge (2+), 1.18 eV for the S vacancy (2+), 1.27 eV for interstitial Al (2+, spin 1/2), 1.56 eV for S on Ge (2+), 1.97 eV for S on Al (2+, spin 1/2), 3.09 eV for Al on S (3+), 1.26 eV for Ge on Cu (+), 2.67 eV for S on Cu (2+, spin 1/2), 1.47 eV for S on Cu (+), 1.61 eV for Al on Cu (+, spin 1/2), 1.73 eV for S on Al (+), 1.87 eV for S on Ge (+, spin 1/2), 3.76 eV for Al on S (2+, spin 1/2), 2.31 eV for the S vacancy (+, spin 1/2), 2.35 eV for Cu on S (+), 2.95 eV for interstitial Ge (+, spin 1/2) and 4.43 eV for Al on S (+). Where a defect costs more at a greater charge, by these energies it never takes that charge with the Fermi level in the gap. Interstitial Cu (+) has 4 S at 2.30 Å.", "n-type limit: 1.17 eV, counted from the conduction-band bottom into the gap. With the Fermi level there, Al on Ge (−) costs nothing. This is in the growth that favours n-type doping most, with chemical potentials, counted from the elements at 0 K, of −0.35 eV for Cu, −2.33 eV for Al, 0.00 eV for Ge and −0.60 eV for S, in equilibrium with elemental Ge, solid GeS₂ from the Materials Project, solid CuAlS₂ from the Materials Project and solid Cu₅Ge₂S₇ (structure by analogy). The limit depends on how stable solid Cu₅Ge₂S₇ really is, for which only a predicted structure was used.", "In that growth, with the Fermi level at the conduction-band bottom, the formation energies, in the order in which the acceptors would pin it, are −1.17 eV for Al on Ge (−), −1.14 eV for the Cu vacancy (−), −1.66 eV for Cu on Al (2−), −0.50 eV for Cu on Al (−, spin 1/2), −1.08 eV for the Al vacancy (3−), −0.37 eV for Cu on Ge (2−, spin 1/2), −0.54 eV for Cu on Ge (3−), 0.23 eV for Ge on Al (−), 0.52 eV for the Al vacancy (2−, spin 1/2), 1.07 eV for Cu on S (4−, spin 1/2), 1.09 eV for the Ge vacancy (4−), 1.04 eV for the Ge vacancy (3−, spin 1/2), 0.69 eV for Ge on S (2−), 1.10 eV for Cu on S (3−), 0.89 eV for the S vacancy (2−), 1.44 eV for Cu on S (2−, spin 1/2), 1.86 eV for interstitial S (2−), 3.17 eV for Al on S (3−), 1.35 eV for the S vacancy (−, spin 1/2), 1.36 eV for Ge on S (−, spin 1/2), 3.32 eV for Al on S (2−, spin 1/2), 1.93 eV for Cu on S (−), 2.44 eV for interstitial S (−, spin 1/2) and 4.33 eV for Al on S (−). Where a defect costs more at a greater charge, by these energies it never takes that charge with the Fermi level in the gap. Al on Ge (−) has 4 S at 2.24 Å, where Ge had 4 S at 2.23 Å.", "Interstitial Cu (2+), S on Cu (3+), S on Al (3+), Cu on S (3+), Cu on S (2+), Al on S (5+) and Al on S (4+) are left out, since each doesn't hold that charge here, and takes electrons from the valence band or from distant atoms. Whether a defect holds a charge was tested only in PBEsol or r²SCAN, so a state that is left out might be held with the Fermi level between r²SCAN's band edge and HSE06's. A hole or an electron in a wide orbital that is made of a band's own states is taken to move with that band's edge from r²SCAN to HSE06. The formation energies above include that change, which is 0.67 eV for S on Cu (2+, spin 1/2), 0.67 eV for S on Al (2+, spin 1/2), 0.23 eV for Al on Cu (+, spin 1/2) and 0.67 eV for the Al vacancy (2−, spin 1/2)."]}, "run_times": {"this_property": ["Our DFT code, r²SCAN single point (7 atoms, 75 k-points): 5 s on 4 vCPUs (AMD EPYC).", "Our DFT code, HSE06 single point with band energies (7 atoms, 75 k-points, bands at 5 k-points): 46 s on 16 vCPUs (AMD EPYC).", "Our DFT code, r²SCAN single point with band energies (7 atoms, 128 k-points, bands at 4 k-points): 8 s on 4 vCPUs (Intel Xeon).", "Our DFT code, r²SCAN DFPT Γ-point phonons, permittivity and Born charges with their ground state (7 atoms, 5×5×5 k-mesh, further k-points of its own for the field's response): 20 s on 16 vCPUs (AMD EPYC).", "pydefect, finite-size charge corrections, 124 runs: 2 to 3 s each on 4 vCPUs, summing to 4.9 min.", "Its runs, timed or not, include those on the perfect crystal, and any on an element, but not those behind its hull of competing phases."]}}